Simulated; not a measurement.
{"material": "amorphous Sn₀.₈Zr₀.₂O₂ on monolayer MoSe₂", "family": "amorphous insulators on monolayer channels", "design": {"channel": "MoSe2", "host": "Sn", "guest": "Zr", "share": 0.2, "nitrogen": 0}, "what": "one periodic stack of amorphous Sn₀.₈Zr₀.₂O₂ and monolayer MoSe₂, with two interfaces", "formula": "Mo12Sn36Zr9H8O94Se24", "method": "A stack is periodic, with one perfect trigonal prismatic sheet of 12 formula units between the two faces of a film of the insulator. The film was melted and quenched alone by the learned potential PET-MAD, with every mass set to 25 u, and four hydrogens on each face, which extra anions balance (two H₂O in an oxide). Restraints kept it within 21 Å, the anions apart, and each hydrogen on an anion near its face. That potential, with D3's dispersion, laid the sheet on the film and set the stack's height. Then r²SCAN+rVV10 relaxed its atoms for up to about eight steps at Γ, and r²SCAN at one other k-point lined up the sheet and the film's middle by the potentials at their atoms. The insulator's edges are medians over 6 cells of the glass alone, which PET-MAD quenched and r²SCAN relaxed. They are from PBE0 with 1/ε∞ of exact exchange, in one snapshot of PET-MAD's zero-point and 300 K vibrations. The sheet is cut from the 2H crystal, as r²SCAN+rVV10 relaxes that. Its edges are the free sheet's in HSE06, each moved as spin–orbit coupling moves r²SCAN's. The code is our DFT code, but for the crystal, the spin–orbit shifts and the glass's ε∞, which are VASP's.", "check_against_measurements": {"summary": "This method failed its check, against 20 barriers for holes by photoemission on MoS₂ and WS₂ of one or more layers. A change of insulator was 1.31 eV off (root mean square), where 0.5 was allowed and predicting no change gives 1.28. The values were 1.0 eV off, and the worst, one each of TiO₂ and ZnO, 2.5 eV. Three changes of channel on silica were 0.95 eV off, against 0.57. Six conduction edges by internal photoemission were from 0.4 eV too low to 1.4 eV too high. These figures are from before hydrogen was tethered to the anions in the melt. The channel's gap, which the barrier for electrons subtracts, is unchecked, as are the density, the permittivity and the bonds.", "properties": {}}, "caveats": ["The barriers rest on the dipoles of the film's faces, which the potential and the assumed amount of hydrogen set, and the standard errors leave that out. The potential feels no long-range field, and nothing keeps a film unpolarised. So a stack's barriers are for the film's middle, between faces whose own can differ by 2 eV. An insulator that is grown on a sheet may meet it quite differently, and its screening of the sheet's gap isn't included.", "A stack has a gap if r²SCAN gives it over 0.3 eV at its one k-point. The others are averaged in, and the mean is unsound if they are the majority.", "By our own rule, a cell is partly crystallised if its cations' strongest Bragg peak is over half a perfect crystal's. Glassy ones have 0.15 to 0.4 of it, and some lie between.", "The hybrid's gaps of these glasses can miss those of real films by about 2 eV either way. Silica's is 9.9 eV against a measured 8.9 (Afanas'ev and Stesmans, 2000).", "The quick quench leaves defects in some films, such as molecules of water, or silicon with under four anions."], "this_stack": {"electron_barrier_ev": -0.996, "hole_barrier_ev": 2.688, "r2scan_gap_at_one_k_point_ev": 0.855}, "mean_of_all_stacks": {"electron_barrier_ev": -1.094, "hole_barrier_ev": 2.785, "percent_with_a_gap": 93.75}, "partly_crystallised": false, "strongest_bragg_peak_of_the_cations": 0.194, "closest_pair_across_without_hydrogen": {"atoms": "Se–O", "angstrom": 2.83}, "hydrogens_on_no_anion": 0, "quench_ps": 15.3, "structure_from_learned_potential": {"lattice_angstrom": [[11.46, 0.0, 0.0], [-5.73, 9.924, 0.0], [0.0, 0.0, 26.275]], "sites_fractional": [["Mo", 0.1792, 0.6767, 0.065], ["Se", 0.8449, 0.3432, 0.0021], ["Se", 0.8426, 0.3425, 0.1273], ["Mo", 0.346, 0.0101, 0.0661], ["Se", 0.0112, 0.677, 0.0022], ["Se", 0.0114, 0.6753, 0.1281], ["Mo", 0.1783, 0.1774, 0.0657], ["Se", 0.8445, 0.8433, 0.0031], ["Se", 0.8447, 0.8437, 0.1285], ["Mo", 0.3465, 0.5105, 0.0641], ["Se", 0.0113, 0.1793, 0.0038], ["Se", 0.012, 0.1788, 0.129], ["Mo", 0.512, 0.8434, 0.0652], ["Se", 0.1782, 0.5101, 0.0016], ["Se", 0.182, 0.5115, 0.127], ["Mo", 0.5111, 0.3427, 0.0651], ["Se", 0.1793, 0.009, 0.0038], ["Se", 0.1777, 0.01, 0.1286], ["Mo", 0.6777, 0.6762, 0.0654], ["Se", 0.3442, 0.3415, 0.0016], ["Se", 0.3452, 0.3445, 0.128], ["Mo", 0.8451, 0.0109, 0.0656], ["Se", 0.5134, 0.678, 0.0017], ["Se", 0.5107, 0.6761, 0.128], ["Mo", 0.6764, 0.176, 0.0649], ["Se", 0.3457, 0.8443, 0.0024], ["Se", 0.3449, 0.8421, 0.1286], ["Mo", 0.8437, 0.5093, 0.065], ["Se", 0.51, 0.1754, 0.0021], ["Se", 0.5114, 0.1774, 0.1287], ["Mo", 0.0109, 0.8427, 0.0657], ["Se", 0.6776, 0.5099, 0.0021], ["Se", 0.6776, 0.5093, 0.1282], ["Mo", 0.0121, 0.3452, 0.0658], ["Se", 0.6788, 0.0097, 0.0021], ["Se", 0.6779, 0.0106, 0.1283], ["Sn", 0.3149, 0.6573, 0.3304], ["Zr", 0.745, 0.6914, 0.7976], ["O", 0.8279, 0.0685, 0.4606], ["O", 0.1286, 0.7308, 0.8592], ["O", 0.8012, 0.574, 0.6697], ["O", 0.8945, 0.5828, 0.4187], ["Sn", 0.8282, 0.4567, 0.475], ["O", 0.7397, 0.8736, 0.3825], ["O", 0.0673, 0.0041, 0.4305], ["O", 0.1774, 0.7928, 0.4809], ["Sn", 0.2053, 0.973, 0.4678], ["O", 0.4132, 0.399, 0.6523], ["O", 0.5516, 0.1832, 0.6755], ["O", 0.8635, 0.8072, 0.4647], ["O", 0.0219, 0.3838, 0.8775], ["O", 0.4088, 0.1748, 0.7666], ["O", 0.101, 0.9704, 0.5347], ["Zr", 0.1736, 0.933, 0.6045], ["Sn", 0.9627, 0.0481, 0.8512], ["O", 0.2051, 0.5876, 0.7675], ["O", 0.3055, 0.5846, 0.857], ["O", 0.843, 0.3538, 0.7103], ["Sn", 0.6886, 0.224, 0.3348], ["Sn", 0.704, 0.1631, 0.7116], ["Sn", 0.9705, 0.121, 0.6964], ["O", 0.3981, 0.0451, 0.5808], ["O", 0.297, 0.6586, 0.4924], ["Sn", 0.9031, 0.8423, 0.3858], ["O", 0.269, 0.7808, 0.2928], ["Sn", 0.3272, 0.7942, 0.4362], ["O", 0.5436, 0.9904, 0.7347], ["O", 0.534, 0.6165, 0.5487], ["O", 0.0848, 0.475, 0.5847], ["O", 0.4463, 0.7596, 0.3882], ["O", 0.3865, 0.7276, 0.5893], ["O", 0.6906, 0.1232, 0.3985], ["Sn", 0.71, 0.6927, 0.512], ["O", 0.7503, 0.662, 0.3559], ["O", 0.6515, 0.5358, 0.8539], ["Sn", 0.2153, 0.8983, 0.3283], ["O", 0.6724, 0.3939, 0.3466], ["O", 0.1611, 0.7647, 0.5844], ["O", 0.6482, 0.0449, 0.5522], ["O", 0.2852, 0.082, 0.6651], ["Sn", 0.8162, 0.7573, 0.6547], ["O", 0.2429, 0.8564, 0.752], ["O", 0.0242, 0.4219, 0.2135], ["O", 0.7973, 0.0524, 0.7388], ["O", 0.7735, 0.3205, 0.2651], ["O", 0.781, 0.6707, 0.5827], ["O", 0.9891, 0.5671, 0.2855], ["O", 0.0455, 0.2457, 0.3931], ["O", 0.3547, 0.3065, 0.2734], ["O", 0.0172, 0.7807, 0.348], ["Zr", 0.2459, 0.2741, 0.4265], ["Sn", 0.0786, 0.4404, 0.403], ["O", 0.6626, 0.2653, 0.4846], ["O", 0.1347, 0.0128, 0.8239], ["Sn", 0.6567, 0.0811, 0.4748], ["O", 0.1607, 0.4651, 0.3258], ["Zr", 0.9847, 0.3495, 0.2843], ["O", 0.0154, 0.031, 0.9213], ["O", 0.1922, 0.0062, 0.276], ["O", 0.3272, 0.2196, 0.5655], ["O", 0.1257, 0.2304, 0.6375], ["O", 0.9203, 0.5648, 0.5367], ["O", 0.9982, 0.4418, 0.4712], ["Sn", 0.4654, 0.3072, 0.3358], ["O", 0.4891, 0.1472, 0.3225], ["Sn", 0.4658, 0.9219, 0.5961], ["Zr", 0.9902, 0.3947, 0.6486], ["Zr", 0.1279, 0.6206, 0.5371], ["O", 0.8512, 0.9528, 0.6523], ["Sn", 0.5804, 0.3296, 0.8125], ["O", 0.5697, 0.6669, 0.4533], ["O", 0.3298, 0.8717, 0.6612], ["Sn", 0.1268, 0.5646, 0.8379], ["Sn", 0.2479, 0.6947, 0.7004], ["O", 0.2869, 0.9338, 0.3982], ["O", 0.853, 0.1784, 0.6504], ["Zr", 0.8518, 0.0818, 0.3785], ["Sn", 0.4998, 0.3031, 0.5091], ["O", 0.1294, 0.2018, 0.4901], ["O", 0.2545, 0.4572, 0.432], ["O", 0.0169, 0.8549, 0.6478], ["Sn", 0.4403, 0.2359, 0.6282], ["O", 0.1507, 0.1611, 0.7321], ["O", 0.466, 0.9463, 0.4773], ["O", 0.7746, 0.7878, 0.728], ["O", 0.3591, 0.1605, 0.4606], ["Sn", 0.5749, 0.6648, 0.3752], ["O", 0.3983, 0.386, 0.48], ["Sn", 0.2626, 0.2127, 0.8], ["Sn", 0.386, 0.6006, 0.7887], ["O", 0.4556, 0.4418, 0.3796], ["O", 0.0578, 0.323, 0.7127], ["Sn", 0.879, 0.5303, 0.7347], ["Sn", 0.1419, 0.1388, 0.3001], ["O", 0.6173, 0.9502, 0.6442], ["Sn", 0.4322, 0.5882, 0.6152], ["O", 0.7051, 0.3225, 0.8758], ["Sn", 0.1106, 0.8378, 0.8046], ["O", 0.8161, 0.1538, 0.3135], ["O", 0.2703, 0.5329, 0.6653], ["O", 0.0659, 0.2336, 0.2655], ["O", 0.5882, 0.3587, 0.5801], ["O", 0.4161, 0.2972, 0.8498], ["O", 0.9633, 0.1333, 0.5587], ["Sn", 0.9508, 0.007, 0.4984], ["O", 0.4301, 0.7274, 0.7254], ["Sn", 0.8366, 0.2802, 0.8351], ["O", 0.47, 0.6344, 0.3095], ["O", 0.0484, 0.5845, 0.6874], ["Sn", 0.7858, 0.5018, 0.596], ["O", 0.903, 0.3891, 0.3584], ["O", 0.9376, 0.4709, 0.8043], ["O", 0.3451, 0.4157, 0.7643], ["Zr", 0.6308, 0.8511, 0.7133], ["Sn", 0.3907, 0.5534, 0.4919], ["Sn", 0.3892, 0.0274, 0.7163], ["O", 0.9386, 0.7081, 0.7718], ["O", 0.8581, 0.8549, 0.8366], ["O", 0.8266, 0.1103, 0.8536], ["O", 0.1818, 0.6453, 0.3894], ["Sn", 0.2475, 0.3548, 0.696], ["O", 0.6984, 0.488, 0.7668], ["O", 0.6787, 0.2267, 0.7876], ["Sn", 0.7845, 0.0267, 0.5949], ["O", 0.5839, 0.7192, 0.7913], ["O", 0.9686, 0.011, 0.3381], ["O", 0.8234, 0.362, 0.6122], ["O", 0.2653, 0.183, 0.3613], ["Zr", 0.8679, 0.562, 0.3463], ["O", 0.6763, 0.4972, 0.4943], ["O", 0.605, 0.7057, 0.6556], ["O", 0.7817, 0.8857, 0.5433], ["Sn", 0.1714, 0.2583, 0.5632], ["O", 0.2899, 0.4564, 0.5596], ["O", 0.1156, 0.2311, 0.8358], ["H", 0.08, 0.6429, 0.2817], ["H", 0.3571, 0.3925, 0.2732], ["H", 0.7337, 0.265, 0.2355], ["H", 0.0027, 0.4932, 0.2127], ["H", 0.1119, 0.0886, 0.9217], ["H", 0.0707, 0.3337, 0.8698], ["H", 0.7421, 0.4046, 0.8954], ["H", 0.5854, 0.5243, 0.8791]]}, "structure_after_r2scan": {"lattice_angstrom": [[11.46, 0.0, 0.0], [-5.73, 9.924, 0.0], [0.0, 0.0, 26.275]], "sites_fractional": [["Mo", 0.1887, 0.7427, 0.0636], ["Se", 0.8543, 0.4089, 0.0006], ["Se", 0.8548, 0.4094, 0.1262], ["Mo", 0.357, 0.0754, 0.0656], ["Se", 0.0218, 0.7436, 0.0006], ["Se", 0.022, 0.7414, 0.1274], ["Mo", 0.189, 0.2422, 0.0645], ["Se", 0.8533, 0.9063, 0.002], ["Se", 0.8549, 0.9092, 0.128], ["Mo", 0.3557, 0.5758, 0.0637], ["Se", 0.0226, 0.2424, 0.0013], ["Se", 0.022, 0.2425, 0.127], ["Mo", 0.5219, 0.9086, 0.0643], ["Se", 0.1891, 0.5761, 0.0002], ["Se", 0.1896, 0.5766, 0.1264], ["Mo", 0.5217, 0.4084, 0.0646], ["Se", 0.1915, 0.0746, 0.0031], ["Se", 0.1886, 0.0756, 0.1284], ["Mo", 0.6875, 0.7415, 0.0649], ["Se", 0.3555, 0.4082, 0.0008], ["Se", 0.3551, 0.4095, 0.1277], ["Mo", 0.8556, 0.0753, 0.064], ["Se", 0.5226, 0.7426, 0.0009], ["Se", 0.5206, 0.7416, 0.1278], ["Mo", 0.6879, 0.2419, 0.0639], ["Se", 0.3562, 0.91, 0.0011], ["Se", 0.3551, 0.9071, 0.128], ["Mo", 0.8551, 0.5764, 0.0637], ["Se", 0.5209, 0.2416, 0.0013], ["Se", 0.5234, 0.2429, 0.1283], ["Mo", 0.0214, 0.9084, 0.0648], ["Se", 0.6873, 0.5755, 0.0011], ["Se", 0.6889, 0.5751, 0.1278], ["Mo", 0.0223, 0.4093, 0.0637], ["Se", 0.6886, 0.0752, 0.0008], ["Se", 0.689, 0.0758, 0.1274], ["Sn", 0.3162, 0.6422, 0.3309], ["Zr", 0.7437, 0.6768, 0.7986], ["O", 0.8265, 0.0505, 0.461], ["O", 0.1281, 0.7106, 0.858], ["O", 0.7977, 0.5552, 0.6701], ["O", 0.8949, 0.5702, 0.4188], ["Sn", 0.8246, 0.4403, 0.4737], ["O", 0.7396, 0.8567, 0.3828], ["O", 0.0675, 0.9886, 0.4316], ["O", 0.1766, 0.7765, 0.4813], ["Sn", 0.205, 0.9565, 0.4686], ["O", 0.4066, 0.3798, 0.6517], ["O", 0.547, 0.1647, 0.6739], ["O", 0.8631, 0.7905, 0.4653], ["O", 0.9961, 0.3813, 0.8866], ["O", 0.4039, 0.1582, 0.7639], ["O", 0.0991, 0.952, 0.5353], ["Zr", 0.1694, 0.9087, 0.6042], ["Sn", 0.9582, 0.0371, 0.8499], ["O", 0.203, 0.5721, 0.7684], ["O", 0.2958, 0.5535, 0.8572], ["O", 0.8379, 0.336, 0.7084], ["Sn", 0.6875, 0.2081, 0.3355], ["Sn", 0.699, 0.1467, 0.712], ["Sn", 0.9656, 0.1059, 0.6982], ["O", 0.3934, 0.0259, 0.5793], ["O", 0.2945, 0.6408, 0.4921], ["Sn", 0.9035, 0.8259, 0.3863], ["O", 0.2742, 0.7687, 0.2937], ["Sn", 0.3267, 0.7781, 0.4366], ["O", 0.5393, 0.9742, 0.7344], ["O", 0.5326, 0.5926, 0.5488], ["O", 0.082, 0.4545, 0.5833], ["O", 0.4463, 0.7442, 0.3891], ["O", 0.3928, 0.7132, 0.5875], ["O", 0.6932, 0.1115, 0.4001], ["Sn", 0.7084, 0.6756, 0.5122], ["O", 0.7515, 0.6466, 0.3556], ["O", 0.6409, 0.5173, 0.8527], ["Sn", 0.2157, 0.8819, 0.3291], ["O", 0.6716, 0.3761, 0.35], ["O", 0.1576, 0.7405, 0.5846], ["O", 0.6492, 0.0309, 0.5527], ["O", 0.2798, 0.0614, 0.6631], ["Sn", 0.8135, 0.739, 0.6554], ["O", 0.2389, 0.8377, 0.7505], ["O", 0.028, 0.4078, 0.2152], ["O", 0.7913, 0.0335, 0.7392], ["O", 0.7772, 0.3115, 0.2681], ["O", 0.7798, 0.6537, 0.583], ["O", 0.9934, 0.5564, 0.2866], ["O", 0.0451, 0.2295, 0.3929], ["O", 0.3563, 0.2861, 0.2732], ["O", 0.0186, 0.765, 0.3495], ["Zr", 0.2407, 0.2546, 0.4271], ["Sn", 0.0789, 0.4254, 0.4026], ["O", 0.6596, 0.249, 0.485], ["O", 0.131, 0.9931, 0.8214], ["Sn", 0.6563, 0.066, 0.4756], ["O", 0.1628, 0.4502, 0.3262], ["Zr", 0.986, 0.3345, 0.2843], ["O", 0.0222, 0.057, 0.9202], ["O", 0.1903, 0.9881, 0.2771], ["O", 0.3236, 0.2057, 0.5653], ["O", 0.1148, 0.234, 0.636], ["O", 0.9158, 0.5467, 0.536], ["O", 0.995, 0.4255, 0.4704], ["Sn", 0.4656, 0.2924, 0.3366], ["O", 0.4886, 0.1318, 0.3235], ["Sn", 0.4647, 0.9056, 0.5954], ["Zr", 0.9888, 0.3745, 0.6478], ["Zr", 0.1219, 0.5986, 0.5356], ["O", 0.8542, 0.9375, 0.6527], ["Sn", 0.5737, 0.3156, 0.8126], ["O", 0.5698, 0.6516, 0.4536], ["O", 0.3277, 0.8535, 0.6601], ["Sn", 0.1205, 0.5406, 0.8389], ["Sn", 0.2443, 0.6777, 0.7009], ["O", 0.2878, 0.9192, 0.3991], ["O", 0.8464, 0.1591, 0.6514], ["Zr", 0.8516, 0.0654, 0.3789], ["Sn", 0.4983, 0.2892, 0.5092], ["O", 0.1254, 0.185, 0.4908], ["O", 0.2523, 0.4392, 0.4322], ["O", 0.0134, 0.8314, 0.6481], ["Sn", 0.4346, 0.2174, 0.6275], ["O", 0.1501, 0.1426, 0.7264], ["O", 0.4664, 0.9291, 0.4782], ["O", 0.7726, 0.771, 0.7287], ["O", 0.357, 0.1446, 0.4615], ["Sn", 0.5762, 0.6496, 0.3752], ["O", 0.3964, 0.3697, 0.4789], ["Sn", 0.2556, 0.1908, 0.7968], ["Sn", 0.3817, 0.5815, 0.7893], ["O", 0.4589, 0.4307, 0.3788], ["O", 0.0531, 0.307, 0.7154], ["Sn", 0.8756, 0.5111, 0.735], ["Sn", 0.1422, 0.122, 0.3004], ["O", 0.6142, 0.9299, 0.6442], ["Sn", 0.4312, 0.571, 0.6147], ["O", 0.6901, 0.2997, 0.8755], ["Sn", 0.1099, 0.8189, 0.8047], ["O", 0.8126, 0.1365, 0.315], ["O", 0.2694, 0.5203, 0.665], ["O", 0.0646, 0.216, 0.2669], ["O", 0.5854, 0.3412, 0.5803], ["O", 0.4056, 0.2747, 0.8481], ["O", 0.9601, 0.1128, 0.5594], ["Sn", 0.9484, 0.9887, 0.4993], ["O", 0.427, 0.7113, 0.7263], ["Sn", 0.8254, 0.2634, 0.8371], ["O", 0.4735, 0.6248, 0.3096], ["O", 0.0453, 0.5645, 0.6871], ["Sn", 0.7837, 0.484, 0.5963], ["O", 0.9046, 0.3751, 0.3588], ["O", 0.9354, 0.4474, 0.8032], ["O", 0.3438, 0.3997, 0.7627], ["Zr", 0.6263, 0.832, 0.714], ["Sn", 0.3902, 0.5378, 0.4916], ["Sn", 0.3849, 0.0097, 0.7151], ["O", 0.9363, 0.6892, 0.7727], ["O", 0.8546, 0.8416, 0.8378], ["O", 0.8205, 0.0969, 0.8534], ["O", 0.1816, 0.6304, 0.3897], ["Sn", 0.2426, 0.3414, 0.6956], ["O", 0.6965, 0.4727, 0.7673], ["O", 0.6726, 0.2133, 0.787], ["Sn", 0.7823, 0.0078, 0.5959], ["O", 0.5797, 0.7005, 0.7913], ["O", 0.9701, 0.9948, 0.3395], ["O", 0.8234, 0.3448, 0.6106], ["O", 0.2661, 0.1686, 0.3619], ["Zr", 0.8684, 0.5455, 0.346], ["O", 0.6734, 0.4805, 0.4938], ["O", 0.6034, 0.6874, 0.6563], ["O", 0.7768, 0.8669, 0.5436], ["Sn", 0.1677, 0.245, 0.5631], ["O", 0.2888, 0.4417, 0.5588], ["O", 0.1038, 0.2117, 0.8242], ["H", 0.0832, 0.6311, 0.2801], ["H", 0.3612, 0.3722, 0.2677], ["H", 0.7345, 0.2766, 0.2357], ["H", 0.0056, 0.4781, 0.2114], ["H", 0.118, 0.1207, 0.9194], ["H", 0.0363, 0.3323, 0.9019], ["H", 0.7172, 0.3623, 0.9037], ["H", 0.5836, 0.5115, 0.8806]]}, "definitions": "The barrier for holes is the channel's valence edge less the insulator's, and that for electrons is the insulator's conduction edge less the channel's. By our own rule, the glass's valence edge passes over one filled level for every 20 anions, which in oxides usually puts it 0.2 to 0.7 eV under the highest, and with nitrogen can put it further. Its conduction edge passes over up to as many empty levels that are spread over fewer than ten atoms.", "run_times": ["r²SCAN and HSE06 on the channel in our DFT code, 2 runs (3 to 12 atoms): 10 to 58 s each on 16 vCPUs (AMD EPYC).", "melt, quench and vibrations of the glass with PET-MAD, 6 runs (105 atoms): 1,659 to 2,196 s each on 4 vCPUs (AMD EPYC).", "r²SCAN relaxation of the glass in our DFT code, 6 runs (105 atoms): 96 to 334 s each on 16 vCPUs (AMD EPYC, Intel Xeon).", "levels of the glass in our DFT code, once with HSE06 and twice with dielectric-dependent PBE0, 6 runs (105 atoms): 301 to 720 s each on 16 vCPUs (AMD EPYC, Intel Xeon).", "melt and quench of the film with PET-MAD, 16 runs (147 atoms): 1,055 to 3,185 s each on 4 vCPUs (AMD EPYC, Intel Xeon).", "relaxation of the sheet on the film with PET-MAD and D3, 16 runs (183 atoms): 414 to 853 s each on 4 vCPUs (AMD EPYC).", "r²SCAN+rVV10 relaxation of the stack in our DFT code, 16 runs (183 atoms): 95 to 271 s each on 16 vCPUs (AMD EPYC, Intel Xeon)."]}